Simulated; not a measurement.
{"title": "Ligand exchange on a hydrogen-ended face, on Si(100)-(2×1), with one H on each dimer atom: MnCp₂ binds at Si–H and loses Cp as CpH", "sort": "ligand exchange on a hydrogen-ended face", "process": "Steps of this sort occur in a precursor's half-cycle of atomic layer deposition. These molecules and this surface are one of many combinations that were calculated for comparison, and need not be a working process.", "equation": "Si–H* + MnCp₂ → Si–Mn(C₅H₅)* + CpH", "notation": "A star marks what is bound to the surface. Cp is cyclopentadienyl.", "surface": "Si(100)-(2×1), with one H on each dimer atom", "molecules": ["MnCp₂, bis(cyclopentadienyl)manganese", "CpH, cyclopentadiene"], "series": [{"series": "on several surfaces: MnCp₂ binds at X–H and loses Cp as CpH", "what_changes": "the surface", "here": "Si(100)-(2×1), with one H on each dimer atom"}, {"series": "on Si(100)-(2×1), with one H on each dimer atom: M(C₅H₅)₂ binds at Si–H and loses Cp as CpH", "what_changes": "the central atom M", "here": "Mn"}, {"series": "on Si(100)-(2×1), with one H on each dimer atom: MnL₂ binds at Si–H and loses L as HL", "what_changes": "the ligand L", "here": "Cp"}], "method": {"slab": "The slab was cut from the bulk crystal, with 7 atomic layers and an H-capped back. The lowest 2 layers and their H are held. The cell has r²SCAN+rVV10's own lattice constants. This is the flat monohydride, whereas a wafer that was last cleaned in HF is rougher and richer in H. For this record DFT relaxed all but the 32 held atoms of the slab's 80 (Si₅₆H₂₄), in a periodic cell of 10.87 by 10.87 Å at 90° (1.18 nm²) that is 27.5 Å high.", "dft": "Plane-wave PAW DFT in our DFT code, with a cutoff of 510 eV (around which the plane waves fade out), a 2×2 mesh of k-points shifted from Γ by 0.5 and 0.5 of a step, Gaussian smearing of 0.01 eV and a dipole correction. Each gas is one molecule in a box, at the same cutoff. Structures were converged on r²SCAN+rVV10's own forces, to 0.03 eV/Å unless a doubt says otherwise, by our optimiser, in which a learned potential only chooses the next point. Each energy is then a single point with a search for lower electronic states, magnetic ones included. The values in HSE06-D3(BJ), rev-vdW-DF2 and RPBE are such single points on r²SCAN+rVV10's structures, and not those methods' own minima or saddles. RPBE has no dispersion term, so can put a state that dispersion binds, as it does a large adsorbed molecule, far too high.", "search": "Paths were searched with the potential PET-MAD (PET-MAD-S 1.6, learned from r²SCAN without spin), with D3(BJ) added. From 2 choices of reacting atoms it relaxed 209 poses with the bonds half made, tried to climb from 21 of them to saddles, and drove the bonds from 20 other starts, and found 34 paths, repeats included. A second learned potential made 130 further searches for saddles and relaxed 200 poses of the adsorbed gas. 5 of the lowest paths were then tried in DFT. The record gives one that runs downhill from the gas if there is one, and otherwise the lowest, preferring those without side reactions. Each saddle has a negative curvature in DFT, and was followed down on both sides. A lower path, or another reaction altogether, may exist. Any barrier between the gas and the path's start wasn't searched for in DFT.", "clusters": "A value “on a cluster” is the slab's in HSE06-D3(BJ), plus the named method's less HSE06-D3(BJ)'s on C10H20MnSi4, which is cut from each structure around the reacting atoms, with H on its 8 cut bonds. A gas is its own cluster. Those runs are our DFT code's, all-electron and scalar-relativistic, with the functionals in x2c-TZVPPall with added diffuse functions, and with no counterpoise correction. Whatever the cluster leaves out, such as most of a molecule's binding by dispersion, stays the hybrid's.", "zero_point_terms": "They are harmonic, from the vibrations of 17 atoms at and around the reacting bonds, with all the others held. Each is for r²SCAN+rVV10's own states, and needn't suit a method whose value is between others. None is given for a value whose free molecule isn't wholly among those atoms.", "warnings": "The optimiser's points go through the program's interface for dynamics, which can warn of a trajectory's energy whenever the search jumps to an unrelated structure. A real change of electronic state at a given structure shows against its single point, and is then listed as a doubt."}, "known_errors": ["This sort of step hasn't been checked against measurements. Where 17 of our saddles' energies from the gas were set against experiments, mostly for small molecules on silicon and metals, r²SCAN+rVV10 was off by 0.38 eV on average (70% of their mean size), and too low in 16. On the same structures the error was 0.30 eV (55%) in rev-vdW-DF2, 0.28 eV (51%) in RPBE.", "In 97 random steps of this kind, searched with one potential, a second search with twice the tries found a path more than 0.1 eV lower, or one with no barrier, in 16, where barriers averaged 0.9 eV. Three slower ones hadn't ended, and neither search can find a mechanism that wasn't among its routes.", "On our structures, mostly of non-metals, VASP's single points repeated 133 of r²SCAN+rVV10's barriers to 0.008 eV on average (1% of their mean size), and 159 reaction energies to 0.012 eV (1%). A finer k-mesh moved such values by under 0.01 eV on average (under 1%), and by 0.17 eV at most.", "Energies are electronic ones, extrapolated to no smearing, with no zero-point, thermal or entropy terms and no spin–orbit coupling. They hold for this slab and coverage, and the slab's size wasn't varied for this case."], "doubts": ["Some of these results are doubtful; see the notes after them."], "reacting_bonds": {"site_and_mechanism": "at a SiH bonded to three Si, with that group's own hydrogen", "bonds_to_form": ["H79–C82", "Mn81–Si55"], "bonds_to_break": ["Si55–H79"], "bonds_free_to_break_or_stay": ["Mn81–C82", "Mn81–C83", "Mn81–C84", "Mn81–C85", "Mn81–C86"]}, "outcome": "One saddle was found on the path.", "values": [{"quantity": "barrier, for a later part of the step", "definition": "The energy of the saddle less that of the adsorbed complex. The path itself starts 0.74 eV above the latter, and no barrier between those two was calculated.", "eV": {"r²SCAN+rVV10": 1.21, "HSE06-D3(BJ)": 1.5, "rev-vdW-DF2": 1.0, "RPBE": 1.73, "ωB97M-V on a cluster": 1.85}, "agreement": "The slab's 3 methods with dispersion span 0.50 eV, or 41% of r²SCAN+rVV10's value.", "zero_point_term_to_add_eV": {"r²SCAN+rVV10": -0.01}}, {"quantity": "saddle's energy from the gas, for a later part of the step", "definition": "The energy of the saddle less that of the reactants apart. It's negative where the saddle lies below the gas's level.", "eV": null}, {"quantity": "reverse barrier, for a part of the step", "definition": "The energy of the saddle less that of the path's end.", "eV": {"r²SCAN+rVV10": 1.05, "HSE06-D3(BJ)": 1.4, "rev-vdW-DF2": 0.47, "RPBE": 1.12, "ωB97M-V on a cluster": null}, "agreement": "The slab's 3 methods with dispersion span 0.93 eV, or 89% of r²SCAN+rVV10's value.", "zero_point_term_to_add_eV": {"r²SCAN+rVV10": -0.06}}, {"quantity": "largest rise", "definition": "Each method's own largest rise from one state to a later one, between the reactants and the products, among the states that it calculated. In r²SCAN+rVV10 it's from the adsorbed complex to the saddle.", "eV": {"r²SCAN+rVV10": 1.21, "HSE06-D3(BJ)": 1.5, "rev-vdW-DF2": 1.75, "RPBE": 1.73, "ωB97M-V on a cluster": 1.85}, "agreement": "The slab's 3 methods with dispersion span 0.54 eV, or 45% of r²SCAN+rVV10's value.", "zero_point_term_to_add_eV": {"r²SCAN+rVV10": -0.01}}, {"quantity": "adsorption energy", "definition": "The energy of the adsorbed complex less that of the reactants apart. It's negative where the gas binds, before it reacts. Only places near the reacting sites were searched.", "eV": null}, {"quantity": "reaction energy", "definition": "The energy of the products apart less that of the reactants apart. It's negative where the step releases energy. The surface after was relaxed from this path's end, and may not be in its lowest form.", "eV": {"r²SCAN+rVV10": 0.21, "HSE06-D3(BJ)": -0.05, "rev-vdW-DF2": 0.11, "RPBE": 0.14, "ωB97M-V on a cluster": null}, "agreement": "The slab's 3 methods with dispersion disagree on the sign, and span 0.26 eV, or 124% of r²SCAN+rVV10's value. RPBE, without dispersion, has the same sign as r²SCAN+rVV10."}, {"quantity": "reaction energy before anything leaves", "definition": "The energy of the path's end less that of the reactants apart.", "eV": {"r²SCAN+rVV10": -0.69, "HSE06-D3(BJ)": -0.28, "rev-vdW-DF2": -1.11, "RPBE": 0.23, "ωB97M-V on a cluster": null}, "agreement": "The slab's 3 methods with dispersion agree on the sign, and span 0.83 eV, or 120% of r²SCAN+rVV10's value. RPBE, without dispersion, has the opposite sign to r²SCAN+rVV10."}, {"quantity": "desorption energy of what leaves", "definition": "The energy of the products apart less that of the path's end. It includes the surface's relaxation afterwards, and no barrier to it was searched for.", "eV": {"r²SCAN+rVV10": 0.9, "HSE06-D3(BJ)": 0.22, "rev-vdW-DF2": 1.22, "RPBE": -0.09, "ωB97M-V on a cluster": null}, "agreement": "The slab's 3 methods with dispersion agree on the sign, and span 1.00 eV, or 111% of r²SCAN+rVV10's value. RPBE, without dispersion, has the opposite sign to r²SCAN+rVV10.", "zero_point_term_to_add_eV": {"r²SCAN+rVV10": -0.05}}], "notes": ["A separate search over sites and conformers found no product of this equation alone that lies more than 0.05 eV below this path's.", "No rate is given, since the barrier or the vibrations that were calculated don't support one.", "HSE06-D3(BJ)'s values, and those on a cluster that build on them, are less sure, since the program warned of the arriving gas (dispersion reference change).", "ωB97M-V on a cluster gave no energy for the arriving gas, the path's end and the surface after the step. A closed shell or a doublet on the cluster can't stand for the slab's spin."], "states": {"about": "All of these are r²SCAN+rVV10's, unless a key names another method. An atom's number is its place in the cell, and a bonded neighbour is any atom within about 1.3 times the sum of the covalent radii, which at a saddle can be a mere contact. Energies count from the surface before the step, with any arriving gas far away. An imaginary wavenumber is from DFT's curvature along a direction that the optimiser's model gave, so its size is a lower limit. Stiff vibrations are the harmonic ones above 1300 cm⁻¹, of the atoms around the reacting bonds alone. Bader's charges are left out where their basins were doubtful, and on a slab with covalent bonds between like atoms, where their signs can mislead. Löwdin's are on another scale, and are too positive by the electrons that their orbitals miss, as their mean shows. Atoms' moments are Hirshfeld's. A slab's gap and edges are those of the whole thin slab at its k-points, surface states and underside included, so they aren't the material's own. Those points omit Γ, so they can overstate even the slab's gap, and serve only to compare states. Where a molecule has no bound empty level, its LUMO is a state of its box. The dipole is the whole cell's, and is positive where its positive end is on top.", "in_order": [{"state": "the surface before the step", "is": "a minimum", "lengths_Å": {"Si55–H79": 1.49}, "stiff_vibrations_per_cm": [2155, 2161], "bonded_neighbours_Å": {"Si55": "H79 1.49, Si42 2.36, Si47 2.36, Si54 2.41", "H79": "Si55 1.49"}, "loewdin_charges_e": {"Si55": 0.15, "H79": -0.04, "mean of all atoms": 0.04}, "gap_eV": {"r²SCAN+rVV10": 1.69, "HSE06-D3(BJ)": 2.12}, "band_edges_from_the_vacuum_eV": {"r²SCAN+rVV10": {"highest_filled": -5.24, "lowest_empty": -3.56}, "HSE06-D3(BJ)": {"highest_filled": -5.49, "lowest_empty": -3.37}}, "dipole_e_Å": 0.04}, {"state": "the arriving gas", "is": "a molecule of MnC₁₀H₁₀", "lengths_Å": {"Mn81–C82": 2.31, "Mn81–C83": 2.3, "Mn81–C84": 2.39, "Mn81–C85": 2.45, "Mn81–C86": 2.41}, "bonded_neighbours_Å": {"Mn81": "10 C at 2.30 to 2.45", "C82": "H87 1.08, C86 1.42, C83 1.42, Mn81 2.31", "C83": "H88 1.08, C84 1.42, C82 1.42, Mn81 2.30", "C84": "H89 1.08, C85 1.41, C83 1.42, Mn81 2.39", "C85": "H90 1.08, C86 1.41, C84 1.41, Mn81 2.45", "C86": "H91 1.08, C85 1.41, C82 1.42, Mn81 2.41"}, "loewdin_charges_e": {"Mn81": 1.39, "C82": -0.27, "C83": -0.27, "C84": -0.26, "C85": -0.24, "C86": -0.25, "mean of all atoms": 0.04}, "moments_muB": {"molecule": 5.0, "Mn81": 4.43}, "homo_lumo_gap_eV": {"r²SCAN+rVV10": 1.85, "HSE06-D3(BJ)": 3.33}}, {"state": "the adsorbed complex", "is": "a minimum off the path, the lowest that was found with the gas whole, which may lie at another site", "energy_eV": -0.85, "lengths_Å": {"Mn81–C82": 2.05, "Mn81–C83": 2.08, "Mn81–C84": 2.15, "Mn81–C85": 2.16, "Mn81–C86": 2.1, "Mn81–H79": 3.25, "Mn81–H76": 3.26}, "bonded_neighbours_Å": {"H76": "Si52 1.49", "H79": "Si55 1.49", "Mn81": "10 C at 2.05 to 2.16", "C82": "H87 1.08, C86 1.43, C83 1.43, Mn81 2.05", "C83": "H88 1.08, C84 1.42, C82 1.43, Mn81 2.08", "C84": "H89 1.08, C85 1.41, C83 1.42, Mn81 2.15", "C85": "H90 1.08, C84 1.41, C86 1.42, Mn81 2.16", "C86": "H91 1.08, C85 1.42, C82 1.43, Mn81 2.10"}, "loewdin_charges_e": {"H76": -0.06, "H79": -0.06, "Mn81": 0.87, "C82": -0.22, "C83": -0.22, "C84": -0.19, "C85": -0.19, "C86": -0.21, "mean of all atoms": 0.04}, "moments_muB": {"cell": 1.0, "Mn81": 0.98}, "gap_eV": {"r²SCAN+rVV10": 0.25, "HSE06-D3(BJ)": 1.67}, "dipole_e_Å": 0.17}, {"state": "the path's start", "is": "a minimum", "energy_eV": -0.1, "lengths_Å": {"H79–C82": 2.32, "Mn81–Si55": 2.38, "Si55–H79": 2.08, "Mn81–C82": 2.15, "Mn81–C83": 2.28, "Mn81–C84": 2.36, "Mn81–C85": 2.19, "Mn81–C86": 2.12}, "other_bonds_since_the_reactants": "H79–Mn81 formed"}, {"state": "the saddle", "is": "a saddle", "energy_eV": 0.37, "lengths_Å": {"H79–C82": 1.34, "Mn81–Si55": 2.38, "Si55–H79": 2.78, "Mn81–C82": 2.11, "Mn81–C83": 2.41, "Mn81–C84": 2.43, "Mn81–C85": 2.15, "Mn81–C86": 2.05}, "angles_deg": {"Si55–H79–C82": 103, "Mn81–C82–H79": 51, "H79–Si55–Mn81": 36, "C82–Mn81–Si55": 96, "C83–Mn81–Si55": 132, "C84–Mn81–Si55": 131, "C85–Mn81–Si55": 96, "C86–Mn81–Si55": 73}, "imaginary_wavenumber_per_cm": 349, "bonded_neighbours_Å": {"Si55": "Mn81 2.38, Si42 2.41, Si47 2.41, Si54 2.43", "H79": "C82 1.34, Mn81 1.64", "Mn81": "H79 1.64, 10 C at 2.05 to 2.43, Si55 2.38", "C82": "H87 1.09, H79 1.34, C86 1.46, C83 1.48, Mn81 2.11", "C83": "H88 1.08, C84 1.37, C82 1.48, Mn81 2.41", "C84": "H89 1.08, C83 1.37, C85 1.44, Mn81 2.43", "C85": "H90 1.08, C86 1.41, C84 1.44, Mn81 2.15", "C86": "H91 1.08, C85 1.41, C82 1.46, Mn81 2.05"}, "loewdin_charges_e": {"Si55": 0.03, "H79": 0.09, "Mn81": 0.79, "C82": -0.2, "C83": -0.17, "C84": -0.13, "C85": -0.21, "C86": -0.19, "mean of all atoms": 0.04}, "moments_muB": {"cell": 1.0, "Mn81": 0.97}, "gap_eV": {"r²SCAN+rVV10": 1.13, "HSE06-D3(BJ)": 2.01}, "dipole_e_Å": 0.64}, {"state": "the path's end", "is": "a minimum", "energy_eV": -0.69, "lengths_Å": {"H79–C82": 1.1, "Mn81–Si55": 2.44, "Si55–H79": 5.24, "Mn81–C82": 3.09, "Mn81–C83": 3.46, "Mn81–C84": 3.0, "Mn81–C85": 2.04, "Mn81–C86": 2.02}, "bonded_neighbours_Å": {"Si55": "Si42 2.38, Si47 2.38, Si54 2.41, Mn81 2.44", "H79": "C82 1.10", "Mn81": "C86 2.02, C85 2.04, C95 2.22, C94 2.22, C92 2.27, C96 2.27, C93 2.28, Si55 2.44", "C82": "H79 1.10, H87 1.10, C83 1.50, C86 1.52", "C83": "H88 1.08, C84 1.34, C82 1.50", "C84": "H89 1.08, C83 1.34, C85 1.46", "C85": "H90 1.09, C86 1.45, C84 1.46, Mn81 2.04", "C86": "H91 1.09, C85 1.45, C82 1.52, Mn81 2.02"}, "loewdin_charges_e": {"Si55": -0.18, "H79": 0.2, "Mn81": 1.12, "C82": -0.27, "C83": -0.15, "C84": -0.13, "C85": -0.28, "C86": -0.29, "mean of all atoms": 0.04}, "moments_muB": {"cell": 3.0, "Mn81": 3.09}, "gap_eV": {"r²SCAN+rVV10": 1.57, "HSE06-D3(BJ)": 2.08}, "dipole_e_Å": 0.43}, {"state": "the surface after the step", "is": "a minimum", "lengths_Å": {"Mn81–Si55": 2.44}, "stiff_vibrations_per_cm": [2135], "bonded_neighbours_Å": {"Si55": "Si47 2.36, Si42 2.37, Si54 2.42, Mn81 2.44", "Mn81": "C92 2.31, C96 2.31, C93 2.32, C95 2.32, C94 2.33, Si55 2.44"}, "loewdin_charges_e": {"Si55": -0.34, "Mn81": 1.19, "mean of all atoms": 0.04}, "moments_muB": {"cell": 5.0, "Mn81": 4.64}, "gap_eV": {"r²SCAN+rVV10": 1.67, "HSE06-D3(BJ)": 2.11}, "band_edges_from_the_vacuum_eV": {"r²SCAN+rVV10": {"highest_filled": -4.72, "lowest_empty": -3.05}, "HSE06-D3(BJ)": {"highest_filled": -5.0, "lowest_empty": -2.89}}, "dipole_e_Å": 0.38}, {"state": "the leaving gas", "is": "a molecule of C₅H₆", "lengths_Å": {"H79–C82": 1.1}, "bonded_neighbours_Å": {"H79": "C82 1.10", "C82": "H79 1.10, H87 1.10, C83 1.50, C86 1.50", "C83": "H88 1.08, C84 1.35, C82 1.50", "C84": "H89 1.08, C83 1.35, C85 1.46", "C85": "H90 1.08, C86 1.35, C84 1.46", "C86": "H91 1.08, C85 1.35, C82 1.50"}, "loewdin_charges_e": {"H79": 0.23, "C82": -0.28, "C83": -0.14, "C84": -0.14, "C85": -0.14, "C86": -0.14, "mean of all atoms": 0.04}, "homo_lumo_gap_eV": {"r²SCAN+rVV10": 4.15, "HSE06-D3(BJ)": 5.0}}]}, "structures": {"about": "Positions in Å of the reacting groups and the atoms that hold them, with the vacuum along +z. The slab is periodic in its plane, so two bonded atoms may be printed a cell apart. The minima and saddles are r²SCAN+rVV10's.", "the path's start": "Si42 6.94 9.44 13.77; Si47 9.58 12.09 13.78; Si54 10.41 8.60 14.90; Si55 8.70 10.32 15.16; H79 7.57 9.64 16.76; Mn81 8.14 10.91 17.40; C82 6.07 11.38 17.03; C83 6.32 11.95 18.31; C84 7.28 12.97 18.16; C85 7.72 12.98 16.82; C86 6.91 12.05 16.10; H87 5.33 10.64 16.80; H88 5.86 11.64 19.23; H89 7.72 13.55 18.97; H90 8.46 13.64 16.38; H91 6.85 11.97 15.03; C92 8.91 11.03 19.63; C93 8.49 9.75 19.20; C94 9.36 9.34 18.15; C95 10.22 10.43 17.84; C96 9.93 11.47 18.77; H97 8.44 11.62 20.40; H98 7.72 9.14 19.65; H99 9.35 8.38 17.67; H100 11.02 10.44 17.13; H101 10.40 12.44 18.78", "the saddle": "Si42 6.94 9.45 13.78; Si47 9.58 12.08 13.78; Si54 10.41 8.61 14.89; Si55 8.70 10.32 15.17; H79 6.67 10.16 17.06; Mn81 8.08 10.94 17.39; C82 6.07 11.35 16.94; C83 6.11 12.02 18.26; C84 7.08 12.99 18.24; C85 7.72 13.01 16.95; C86 7.00 12.12 16.12; H87 5.15 10.93 16.53; H88 5.55 11.69 19.12; H89 7.41 13.56 19.10; H90 8.46 13.72 16.62; H91 7.01 12.12 15.04; C92 8.65 10.81 19.61; C93 8.23 9.57 19.06; C94 9.15 9.22 18.03; C95 10.07 10.30 17.88; C96 9.74 11.27 18.86; H97 8.14 11.35 20.40; H98 7.41 8.97 19.39; H99 9.14 8.29 17.48; H100 10.92 10.34 17.22; H101 10.24 12.22 18.98", "the path's end": "Si42 6.91 9.45 13.75; Si47 9.58 12.11 13.76; Si54 10.40 8.63 14.89; Si55 8.70 10.32 15.05; H79 5.25 11.11 18.92; Mn81 8.15 10.81 17.38; C82 5.42 11.96 18.24; C83 6.08 13.13 18.91; C84 7.17 13.51 18.23; C85 7.38 12.67 17.05; C86 6.34 11.65 17.07; H87 4.42 12.24 17.87; H88 5.72 13.57 19.83; H89 7.82 14.34 18.50; H90 7.83 13.07 16.15; H91 5.91 11.24 16.16; C92 8.20 10.62 19.65; C93 7.91 9.35 19.11; C94 8.99 8.96 18.29; C95 9.97 10.00 18.35; C96 9.49 11.01 19.20; H97 7.55 11.22 20.27; H98 6.99 8.79 19.26; H99 9.07 8.05 17.73; H100 10.92 10.00 17.83; H101 9.99 11.94 19.44"}, "notes_on_the_results": {"doubts": ["The path's start lies 0.74 eV above the adsorbed complex. No path up to it was converged, so a higher saddle may lie there. Or a much easier way may start from that complex.", "At the path's start Si55–H79 parted already. No saddle was located for that, and one may lie higher.", "A lower electronic state turned up at the path's end, and was relaxed there. The path itself was followed in a higher one.", "The total spin changes between the reactants apart and the path's start. The crossing between the spin states wasn't calculated, and may lie higher or slow the step.", "The total spin changes between the saddle and the path's end. The crossing between the spin states wasn't calculated, and may lie higher or slow the step.", "The total spin changes between the path's end and the products apart. The crossing between the spin states wasn't calculated, and may lie higher or slow the step.", "The total spin changes between the reactants apart and the adsorbed complex. The crossing between the spin states wasn't calculated, and may lie higher or slow the step.", "The program warned of the electronic state or energy of the path's start (changed spin).", "The program warned of the electronic state or energy of the saddle (changed spin)."]}, "run_times": ["search for the step's paths with the learned potential PET-MAD and D3(BJ) (101 atoms): 5,097 s on 16 vCPUs (AMD EPYC).", "first guesses at the step's saddles with the learned potential PET-MAD and D3(BJ) (101 atoms): 368 s on 16 vCPUs (AMD EPYC).", "searches for saddles and their ends with a learned potential, and not DFT, 3 runs (101 atoms): 12 to 90 s each on one shared H100.", "turning groups about their bonds, with no energies: 2 s on 4 vCPUs (AMD EPYC).", "relaxations with a learned potential, and not DFT, 2 runs (90 to 101 atoms): 29 to 31 s each on one shared H100.", "checks of the proposed structures with the learned potential PET-MAD and D3(BJ), 2 runs (101 atoms): 136 to 190 s each on 8 vCPUs (AMD EPYC, Intel Xeon).", "r²SCAN+rVV10 relaxation in our DFT code, with the learned potential PET-MAD choosing the steps, 11 runs (80 to 101 atoms): 26 to 1,393 s each on 16 vCPUs (AMD EPYC, Intel Xeon).", "r²SCAN+rVV10 single point in our DFT code, with a search for lower electronic states, 14 runs (80 to 101 atoms): 51 to 401 s each on 16 vCPUs (AMD EPYC, AMD EPYC 9755, Intel Xeon).", "r²SCAN+rVV10 relaxation of a molecule in our DFT code, with the learned potential PET-MAD choosing the steps (21 atoms): 208 s on 16 vCPUs (AMD EPYC).", "r²SCAN+rVV10 single point of a molecule in our DFT code, with a search for lower electronic states (21 atoms): 80 s on 16 vCPUs (Intel Xeon).", "r²SCAN+rVV10 search for saddles and their ends in our DFT code, with the learned potential PET-MAD choosing the steps (101 atoms): 7,566 s on 16 vCPUs (Intel Xeon).", "search for the lowest product with the learned potential PET-MAD and D3(BJ) (101 atoms): 524 s on 16 vCPUs (AMD EPYC).", "r²SCAN+rVV10 relaxation of a molecule in our DFT code, with the learned potential PET-MAD choosing the steps, 2 runs (11 atoms): 17 to 32 s each on 8 vCPUs (AMD EPYC, Intel Xeon).", "r²SCAN+rVV10 single point of a molecule in our DFT code, with a search for lower electronic states, 2 runs (11 atoms): 32 to 61 s each on 8 vCPUs (AMD EPYC, Intel Xeon).", "rev-vdW-DF2 single point of a molecule in our DFT code, with a search for lower electronic states (21 atoms): 36 s on 16 vCPUs (AMD EPYC).", "RPBE single point of a molecule in our DFT code, with a search for lower electronic states (21 atoms): 18 s on 16 vCPUs (AMD EPYC).", "HSE06-D3(BJ) single point of a molecule in our DFT code, with a search for lower electronic states (21 atoms): 18 s on one H100.", "rev-vdW-DF2 single point of a molecule in our DFT code, with a search for lower electronic states (11 atoms): 23 s on 8 vCPUs (AMD EPYC).", "RPBE single point of a molecule in our DFT code, with a search for lower electronic states (11 atoms): 15 s on 8 vCPUs (AMD EPYC).", "HSE06-D3(BJ) single point of a molecule in our DFT code, with a search for lower electronic states (11 atoms): 29 s on 8 vCPUs (AMD EPYC).", "rev-vdW-DF2 single point in our DFT code, with a search for lower electronic states (80 atoms): 31 s on 16 vCPUs (AMD EPYC).", "RPBE single point in our DFT code, with a search for lower electronic states (80 atoms): 25 s on 16 vCPUs (AMD EPYC).", "HSE06-D3(BJ) single point in our DFT code, with a search for lower electronic states (80 atoms): 15 s on one H200.", "rev-vdW-DF2 single points on 4 structures in our DFT code, with a search for lower electronic states (101 atoms): 368 s on 16 vCPUs (Intel Xeon).", "RPBE single points on 4 structures in our DFT code, with a search for lower electronic states (101 atoms): 219 s on 16 vCPUs (AMD EPYC).", "HSE06-D3(BJ) single points on 4 structures in our DFT code, with a search for lower electronic states (101 atoms): 110 s on one H100.", "r²SCAN+rVV10 force constants by finite differences in our DFT code, 6 runs (21 to 101 atoms): 186 to 5,964 s each on 16 vCPUs (AMD EPYC, Intel Xeon, Intel Xeon Platinum 8488C).", "r²SCAN+rVV10 force constants by finite differences in our DFT code (11 atoms): 250 s on 8 vCPUs (AMD EPYC).", "single points of a molecule or a capped cluster in HSE06-D3(BJ), ωB97M-V, r²SCAN+rVV10, in a triple-zeta basis, in our DFT code, 4 runs (11 to 35 atoms): 5 to 299 s each on 8 vCPUs (AMD EPYC)."]}